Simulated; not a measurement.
{"series": "Capture at the (0/-1) level of Ga_Al in α-Al₂O₃, alone and with a neighbouring defect", "what_changes": "the neighbour", "about": "These values are gathered from the members' own records, and the series may have further members that aren't given here. A pair of members is compared in the methods that have both. The methods disagree on it if two put it in opposite orders, each by more than any stated margin, and it's otherwise too close to tell if one is within that margin. Signs are counted likewise. A percentage is null where the mean size is within the margin. Agreement between methods doesn't show that they're right.", "quantities": [{"quantity": "the level above the valence band, in eV", "methods_and_checks": ["DFT, in supercells of 120 to 224 sites, with the screened hybrid HSE06, r²SCAN with 1/ε∞ of exact exchange (DD-r²SCAN), the middle-range hybrid HISS and plain r²SCAN. Each has its own band edges and its own curves, along the line between the two charges' minima. A small v is a vacancy. HSE06's levels passed their lab check, missing 55 measured ones, mostly in Si, Ge and GaN, by 0.13 eV on average (10% of the gap), while HISS's and r²SCAN's failed it. HSE06's differences within a host missed by 0.14 eV, nearly their own mean size, its only three in oxides were about 0.4 eV too shallow, and no gate oxide or silicon nitride was checked."], "members": [{"member": "Ga_Al", "note": "-1 is never the stable charge.", "HSE06": 7.8, "DD-r²SCAN": 9.09, "HISS": 8.66, "r²SCAN": 6.98}, {"member": "Ga_Al–v_Al", "note": "Its own record has further notes.", "HSE06": 1.5, "DD-r²SCAN": 2.59, "HISS": 2.05, "r²SCAN": 0.73}, {"member": "Ga_Al–v_O", "note": "Its own record has further notes.", "HSE06": 7.17, "DD-r²SCAN": 8.27, "HISS": 7.9, "r²SCAN": 6.33}, {"member": "Ga_Al–H_i", "note": "0 is never the stable charge.", "HSE06": 4.53, "DD-r²SCAN": 5.69, "HISS": 5.2, "r²SCAN": 3.78}, {"member": "C_O–Ga_Al", "HSE06": 3.45, "DD-r²SCAN": 4.58, "HISS": 4.12, "r²SCAN": 2.72}, {"member": "Ga_Al–N_O", "HSE06": 2.71, "DD-r²SCAN": 3.89, "HISS": 3.38, "r²SCAN": 2.0}, {"member": "F_O–Ga_Al", "note": "0 is never the stable charge.", "HSE06": 6.29, "DD-r²SCAN": 7.55, "HISS": 7.05, "r²SCAN": 5.54}, {"member": "Ga_Al–Mg_Al", "HSE06": 0.72, "DD-r²SCAN": 1.74, "HISS": 1.21, "r²SCAN": 0.21}, {"member": "Ga_Al–Si_Al", "note": "0 is never the stable charge.", "HSE06": 6.69, "DD-r²SCAN": 7.93, "HISS": 7.43, "r²SCAN": 5.95}, {"member": "Cl_O–Ga_Al", "note": "0 is never the stable charge.", "HSE06": 6.41, "DD-r²SCAN": 7.65, "HISS": 7.15, "r²SCAN": 5.67}, {"member": "Ca_Al–Ga_Al", "note": "Its own record has further notes.", "DD-r²SCAN": 2.03, "HISS": 1.5, "r²SCAN": 0.48}, {"member": "Ga_Al–Zn_Al", "HSE06": 1.02, "DD-r²SCAN": 2.0, "HISS": 1.47, "r²SCAN": 0.75}, {"member": "Ga_Al–Ga_Al", "note": "-1 is never the stable charge.", "HSE06": 7.79, "DD-r²SCAN": 9.08, "HISS": 8.66, "r²SCAN": 6.97}, {"member": "Ga_Al–Ge_Al", "note": "0 is never the stable charge.", "HSE06": 5.28, "DD-r²SCAN": 6.44, "HISS": 5.93, "r²SCAN": 4.54}, {"member": "Ga_Al–Y_Al", "note": "-1 is never the stable charge. Its own record has further notes.", "HSE06": 7.62, "DD-r²SCAN": 8.79, "HISS": 8.39, "r²SCAN": 6.79}, {"member": "Ga_Al–Zr_Al", "note": "0 is never the stable charge. Its own record has further notes.", "HSE06": 6.0, "DD-r²SCAN": 7.28, "HISS": 6.82, "r²SCAN": 5.11}, {"member": "Ga_Al–La_Al", "note": "-1 is never the stable charge.", "HSE06": 7.59, "DD-r²SCAN": 8.85, "HISS": 8.44, "r²SCAN": 6.75}, {"member": "Ga_Al–Hf_Al", "note": "0 is never the stable charge.", "HSE06": 5.93, "DD-r²SCAN": 7.11, "HISS": 6.63, "r²SCAN": 5.16}]}, {"quantity": "the mean of the two charges' relaxation energies, in eV", "methods_and_checks": ["DFT, in supercells of 120 to 224 sites, with the screened hybrid HSE06, r²SCAN with 1/ε∞ of exact exchange (DD-r²SCAN), the middle-range hybrid HISS and plain r²SCAN. Each has its own band edges and its own curves, along the line between the two charges' minima. A small v is a vacancy. These missed their lab check: 20 in HSE06, mostly in GaN, were too large by 0.17 eV on average (53% of their mean), as an offset and not a factor, though changes within a host were good to 28%."], "members": [{"member": "Ga_Al", "note": "-1 is never the stable charge. HSE06's, DD-r²SCAN's, HISS's and r²SCAN's rest on an extended curve.", "HSE06": 1.84, "DD-r²SCAN": 2.12, "HISS": 2.15, "r²SCAN": 1.71}, {"member": "Ga_Al–v_Al", "note": "Its own record has further notes. In HSE06, DD-r²SCAN and HISS Ga_Al–v_Al(-1) changes its electronic state on the way to the conduction band, probably as its remaining hole hops to the carrier's atom.", "DD-r²SCAN": 1.56, "HISS": 1.56, "r²SCAN": 0.67}, {"member": "Ga_Al–v_O", "note": "Its own record has further notes.", "HSE06": 1.53, "DD-r²SCAN": 1.69, "HISS": 1.7, "r²SCAN": 1.5}, {"member": "Ga_Al–H_i", "note": "0 is never the stable charge.", "HSE06": 2.19, "DD-r²SCAN": 2.41, "HISS": 2.43, "r²SCAN": 2.11}, {"member": "C_O–Ga_Al", "HSE06": 1.39, "DD-r²SCAN": 1.5, "HISS": 1.51}, {"member": "Ga_Al–N_O", "HSE06": 1.45, "DD-r²SCAN": 1.56, "HISS": 1.57, "r²SCAN": 1.37}, {"member": "F_O–Ga_Al", "note": "0 is never the stable charge.", "HSE06": 1.71, "DD-r²SCAN": 1.84, "r²SCAN": 1.65}, {"member": "Ga_Al–Mg_Al", "note": "HSE06's, HISS's and r²SCAN's rest on an extended curve.", "HSE06": 1.38, "DD-r²SCAN": 1.61, "HISS": 1.64, "r²SCAN": 0.45}, {"member": "Ga_Al–Si_Al", "note": "0 is never the stable charge.", "HSE06": 1.61, "DD-r²SCAN": 1.75, "HISS": 1.8, "r²SCAN": 1.52}, {"member": "Cl_O–Ga_Al", "note": "0 is never the stable charge.", "HSE06": 1.56, "DD-r²SCAN": 1.66, "HISS": 1.7, "r²SCAN": 1.49}, {"member": "Ca_Al–Ga_Al", "note": "Its own record has further notes. HSE06's and r²SCAN's rest on an extended curve.", "HSE06": 1.39, "DD-r²SCAN": 1.63, "HISS": 1.61, "r²SCAN": 0.87}, {"member": "Ga_Al–Zn_Al", "HSE06": 0.97, "DD-r²SCAN": 1.4, "HISS": 1.37, "r²SCAN": 0.72}, {"member": "Ga_Al–Ga_Al", "note": "-1 is never the stable charge. HSE06's, DD-r²SCAN's, HISS's and r²SCAN's rest on an extended curve.", "HSE06": 1.76, "DD-r²SCAN": 2.07, "HISS": 2.11, "r²SCAN": 1.62}, {"member": "Ga_Al–Ge_Al", "note": "0 is never the stable charge.", "HSE06": 1.72, "DD-r²SCAN": 1.86, "r²SCAN": 1.65}, {"member": "Ga_Al–Y_Al", "note": "-1 is never the stable charge. Its own record has further notes. HSE06's, DD-r²SCAN's, HISS's and r²SCAN's rest on an extended curve.", "HSE06": 2.08, "DD-r²SCAN": 2.43, "HISS": 2.28, "r²SCAN": 2.0}, {"member": "Ga_Al–Zr_Al", "note": "0 is never the stable charge. Its own record has further notes.", "HSE06": 2.37, "DD-r²SCAN": 2.54, "HISS": 2.5}, {"member": "Ga_Al–La_Al", "note": "-1 is never the stable charge. HSE06's, DD-r²SCAN's, HISS's and r²SCAN's rest on an extended curve.", "DD-r²SCAN": 2.06, "HISS": 2.09, "r²SCAN": 1.79}, {"member": "Ga_Al–Hf_Al", "note": "0 is never the stable charge.", "HSE06": 1.57, "DD-r²SCAN": 1.66, "r²SCAN": 1.52}]}, {"quantity": "the classical barrier to capturing an electron, in eV, where the level is in the gap and the curves give one under 2.5", "methods_and_checks": ["DFT, in supercells of 120 to 224 sites, with the screened hybrid HSE06, r²SCAN with 1/ε∞ of exact exchange (DD-r²SCAN), the middle-range hybrid HISS and plain r²SCAN. Each has its own band edges and its own curves, along the line between the two charges' minima. A small v is a vacancy. These missed their lab check: half of 16 in HSE06 were 0.12 to 2.3 eV where the measured activation energy is under 0.09, so a high one doesn't show that the real capture is slow."], "members": [{"member": "Ga_Al", "note": "-1 is never the stable charge. HSE06's, DD-r²SCAN's, HISS's and r²SCAN's rest on an extended curve."}, {"member": "Ga_Al–v_Al", "note": "Its own record has further notes. HSE06's is over 2.5. In HSE06 Ga_Al–v_Al(-1) changes its electronic state on the way to the conduction band, probably as its remaining hole hops to the carrier's atom."}, {"member": "Ga_Al–v_O", "note": "Its own record has further notes. HSE06's, DD-r²SCAN's and r²SCAN's rest on an extended curve.", "HSE06": 0.06, "DD-r²SCAN": 0.01, "HISS": 0.0, "r²SCAN": 0.08}, {"member": "Ga_Al–H_i", "note": "0 is never the stable charge."}, {"member": "C_O–Ga_Al"}, {"member": "Ga_Al–N_O", "note": "HSE06's is over 2.5.", "r²SCAN": 2.43}, {"member": "F_O–Ga_Al", "note": "0 is never the stable charge. HSE06's rests on an extended curve.", "HSE06": 0.0, "HISS": 0.05, "r²SCAN": 0.0}, {"member": "Ga_Al–Mg_Al", "note": "HSE06's is over 2.5."}, {"member": "Ga_Al–Si_Al", "note": "0 is never the stable charge. DD-r²SCAN's and HISS's rest on an extended curve.", "HSE06": 0.0, "DD-r²SCAN": 0.04, "HISS": 0.01, "r²SCAN": 0.01}, {"member": "Cl_O–Ga_Al", "note": "0 is never the stable charge.", "HSE06": 0.0, "HISS": 0.05, "r²SCAN": 0.0}, {"member": "Ca_Al–Ga_Al", "note": "Its own record has further notes. HSE06's is over 2.5."}, {"member": "Ga_Al–Zn_Al", "note": "HSE06's is over 2.5."}, {"member": "Ga_Al–Ga_Al", "note": "-1 is never the stable charge. HSE06's, DD-r²SCAN's, HISS's and r²SCAN's rest on an extended curve."}, {"member": "Ga_Al–Ge_Al", "note": "0 is never the stable charge. DD-r²SCAN's rests on an extended curve."}, {"member": "Ga_Al–Y_Al", "note": "-1 is never the stable charge. Its own record has further notes. HSE06's, DD-r²SCAN's and r²SCAN's rest on an extended curve."}, {"member": "Ga_Al–Zr_Al", "note": "0 is never the stable charge. Its own record has further notes. HSE06's and DD-r²SCAN's rest on an extended curve."}, {"member": "Ga_Al–La_Al", "note": "-1 is never the stable charge. HSE06's, DD-r²SCAN's, HISS's and r²SCAN's rest on an extended curve.", "DD-r²SCAN": 0.06}, {"member": "Ga_Al–Hf_Al", "note": "0 is never the stable charge.", "HSE06": 0.06, "r²SCAN": 0.03}]}, {"quantity": "the classical barrier to capturing a hole, in eV, where the level is in the gap and the curves give one under 2.5", "methods_and_checks": ["DFT, in supercells of 120 to 224 sites, with the screened hybrid HSE06, r²SCAN with 1/ε∞ of exact exchange (DD-r²SCAN), the middle-range hybrid HISS and plain r²SCAN. Each has its own band edges and its own curves, along the line between the two charges' minima. A small v is a vacancy. These missed their lab check: half of 16 in HSE06 were 0.12 to 2.3 eV where the measured activation energy is under 0.09, so a high one doesn't show that the real capture is slow."], "members": [{"member": "Ga_Al", "note": "-1 is never the stable charge. HSE06's is over 2.5."}, {"member": "Ga_Al–v_Al", "note": "Its own record has further notes. HSE06's, DD-r²SCAN's, HISS's and r²SCAN's rest on an extended curve.", "HSE06": 0.01, "HISS": 0.04, "r²SCAN": 0.0}, {"member": "Ga_Al–v_O", "note": "Its own record has further notes. HSE06's is over 2.5."}, {"member": "Ga_Al–H_i", "note": "0 is never the stable charge."}, {"member": "C_O–Ga_Al", "note": "HSE06's, DD-r²SCAN's, HISS's and r²SCAN's rest on an extended curve."}, {"member": "Ga_Al–N_O", "note": "HSE06's, DD-r²SCAN's and r²SCAN's rest on an extended curve.", "HSE06": 0.35, "DD-r²SCAN": 1.03, "HISS": 0.6}, {"member": "F_O–Ga_Al", "note": "0 is never the stable charge. HSE06's is over 2.5."}, {"member": "Ga_Al–Mg_Al", "note": "HSE06's, DD-r²SCAN's, HISS's and r²SCAN's rest on an extended curve.", "HSE06": 0.06, "DD-r²SCAN": 0.01, "HISS": 0.02, "r²SCAN": 0.03}, {"member": "Ga_Al–Si_Al", "note": "0 is never the stable charge. HSE06's is over 2.5."}, {"member": "Cl_O–Ga_Al", "note": "0 is never the stable charge. HSE06's is over 2.5."}, {"member": "Ca_Al–Ga_Al", "note": "Its own record has further notes. HSE06's, DD-r²SCAN's, HISS's and r²SCAN's rest on an extended curve.", "HSE06": 0.0, "DD-r²SCAN": 0.05, "HISS": 0.0, "r²SCAN": 0.01}, {"member": "Ga_Al–Zn_Al", "note": "HSE06's, HISS's and r²SCAN's rest on an extended curve.", "HSE06": 0.02, "HISS": 0.01, "r²SCAN": 0.0}, {"member": "Ga_Al–Ga_Al", "note": "-1 is never the stable charge. HSE06's is over 2.5."}, {"member": "Ga_Al–Ge_Al", "note": "0 is never the stable charge. HSE06's is over 2.5."}, {"member": "Ga_Al–Y_Al", "note": "-1 is never the stable charge. Its own record has further notes. HSE06's is over 2.5."}, {"member": "Ga_Al–Zr_Al", "note": "0 is never the stable charge. Its own record has further notes. HSE06's is over 2.5."}, {"member": "Ga_Al–La_Al", "note": "-1 is never the stable charge. HSE06's is over 2.5."}, {"member": "Ga_Al–Hf_Al", "note": "0 is never the stable charge. HSE06's is over 2.5."}]}]}